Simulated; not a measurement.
{"formula": "V12Ge3P", "space_group": "Pmmm", "property": "orbital make-up of the electronic states", "method": {"name": "r²SCAN, with Löwdin's projections of the states", "program": "our DFT code", "known_error": "In our tests on 61 crystals, our DFT code and VASP agreed within 0.05 eV on a centre and 1 point on a share nine times in ten, but another choice of orbitals often changes a share by 10 to 60% of itself, and typically moves a centre by 0.1 eV, or by 0.3 for an early metal's d and 0.7 for a metal's p."}, "notes": ["Our DFT code projects the states on free atoms' orbitals, made orthogonal by Löwdin's method, and our own script averages over energy, so counts and shares are approximate.", "A shell's centre is the mean energy of the middle 80% of its filled states, over all its element's atoms, and its marks are the means around their 10% and 90% points. Its count includes its share of the bonds, so a formally empty shell has one too.", "Energies are from the Fermi level, and states are counted down to −17 eV. A shell may have gaps between its marks, so its centre is a mean and needn't be a level. Weight in a distant band can pull a mark far out, and the centre too.", "Densities of states are of both spins, and are converged to about 5%, except beside narrow peaks and in dips. Those at the Fermi level are averaged over about 0.1 eV, so beside a steep edge they take in its tail.", "The rest of the states lies in shells that aren't named, such as most elements' outer s, or in no orbital, as between the atoms. Most metals' empty p shells aren't projected on, so their neighbours' counts and shares take in part of that weight."], "caution": "The crystal's structure or ground state is in some doubt; see the notes after the results.", "values": {"filled_shells": {"V 3d": {"electrons_per_atom": 4.0, "centre_eV": -1.51, "lower_mark_eV": -4.0, "upper_mark_eV": -0.2}, "Ge 4s": {"electrons_per_atom": 1.3, "centre_eV": -9.64, "lower_mark_eV": -10.2, "upper_mark_eV": -7.2}, "Ge 4p": {"electrons_per_atom": 3.3, "centre_eV": -3.59, "lower_mark_eV": -5.3, "upper_mark_eV": -1.4}, "P 3p": {"electrons_per_atom": 3.8, "centre_eV": -4.86, "lower_mark_eV": -5.9, "upper_mark_eV": -2.5}}, "states_at_the_fermi_level_per_eV_per_atom": 1.23, "mean_states_per_eV_per_atom_in_ranges_from_the_fermi_level": {"−1.5 to 0 eV": 1.16, "−0.3 to 0 eV": 1.6, "0 to 0.3 eV": 0.66, "0 to 1.5 eV": 0.58}, "shares_at_the_fermi_level_percent": {"V 3d": 89, "Ge 4p": 2, "the rest": 8}, "states_at_the_fermi_level_per_eV_per_atom_of_its_element": {"V 3d": 1.47, "Ge 4s": 0.014, "Ge 4p": 0.16, "P 3p": 0.094}}, "structure": {"cell": {"a": 4.697, "b": 4.697, "c": 9.427}, "sites": [["V", "2i", 0.2485, 0, 0], ["V", "2j", 0.2564, 0, 0.5], ["V", "2r", 0, 0.5, 0.1249], ["V", "2r", 0, 0.5, 0.3791], ["V", "4v", 0.5, 0.2555, 0.2564], ["Ge", "1f", 0.5, 0.5, 0], ["Ge", "2q", 0, 0, 0.2506], ["P", "1h", 0.5, 0.5, 0.5]], "relaxed_in": "r²SCAN", "starting_structure": "a calculated one, made by putting other elements into a structure from the Materials Project or the Crystallography Open Database and relaxing it with the learned potential PET-OMat"}, "ground_state": {"method": "r²SCAN", "program": "our DFT code", "energy_above_hull_meV_per_atom": 8, "magnetic_order": "ferromagnetic", "kind_of_order_is_decided_in_this_method": false}, "notes_on_the_results": {"notes": ["Within 1.5 eV of the Fermi level the density of states, per eV and atom and averaged over about 0.1 eV, is highest (1.61) at −0.15 eV. It stays above half of that from −0.83 to +0.13 eV. Within 1.5 eV of the Fermi level it is lowest (0.34) at +0.35 eV.", "The remaining notes are on the crystal's structure and ground state.", "The magnetic order is undecided, since the lowest states are too close to rank with confidence. DFT often gives a metal weak moments that the real one lacks, so this one's may not be real."]}, "run_times": {"this_property": ["Our DFT code, r²SCAN single point with density of states (16 atoms, 256 k-points, 1,372-point k-mesh for the density of states, spin-polarised): 2.9 min on 16 vCPUs (Intel Xeon)."]}}